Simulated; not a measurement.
{"compound": "Au(PF3)Cl", "formula": "AuClF3P", "g_per_mol": 320.4, "ligands_with_charges_guessed_from_their_bond_lengths": {"PF3": "FP(F)F, bound by 1 P", "Cl": "[Cl-], bound by 1 Cl"}, "crystal": "The start is a measured structure (Wagner et al., 2006, doi:10.1002/zaac.200500453; COD 1510089). As it's used here, it's in Pnma and is made of molecules, with 4 AuClF3P in a primitive cell.", "method": "Plane-wave PAW DFT in VASP 6.6.1, at 520 eV, without spin–orbit coupling. rev-vdW-DF2 relaxed the crystal, with its cell and in its starting symmetry unless a mode at Γ proved clearly unstable, and the free molecule. r²SCAN-D4, r²SCAN+rVV10 and, in all but the dearest crystals, PBE0-D4 are single points on those structures. The compound is taken to stay this crystal and to evaporate whole: melting, other crystal forms, the loss of a ligand and decomposition weren't calculated, so a value doesn't show that it can be sublimed. Each molecule is in a cube that keeps it over 9 Å from its images, with a dipole correction. The crystal's k-mesh is 4×3×1 for its energies, in a primitive cell of 4.6×5.4×18.4 Å. PBE0's exact exchange is cut off at 7 Å in both phases. No larger or smaller molecule was tried in the vapour. Every method shares rev-vdW-DF2's harmonic vibrations. The crystal has no thermal expansion or disorder, which overstates the entropy of sublimation and the pressure. The gas is ideal, with one conformer and any mirror image. Above its melting point the real pressure is the liquid's, which is lower. The vibrations come from finite differences, of 0.015 Å in the gas and 0.015 Å in the crystal, in a cell of 96 atoms at one k-point, with Phonopy and no dipole–dipole correction. Imaginary modes count as real, and none as under 8 cm⁻¹.", "known_errors": ["In a check against measurements, rev-vdW-DF2 met our marks for enthalpies and temperatures, but missed our mark for changes between like compounds. They're mostly halides, carbonyls, cyclopentadienyls and β-diketonates, with no amide or alkoxide. Some vibrations, single points and gases' shapes were redone after its first scores.", "On 69 measured crystals the enthalpy's mean error was 13% in rev-vdW-DF2, 13% in r²SCAN-D4, 19% in r²SCAN+rVV10 and 11% in PBE0-D4, with biases of +8%, +3%, +17% and +3%. Part of that is the measurements', as two of one compound differ by 13% on average, in the 39 that have several. In rev-vdW-DF2 the change between 92 like pairs was off by 14 kJ/mol (81% of its mean size), with the right sign in 40 of the 53 changes of 10 kJ/mol or more.", "On 29, the kelvins at which a measured pressure is reached were off by 8%, 12%, 8% and 12%, in that order of methods, and the pressures by a mean 1.0, 1.6, 1.0 and 1.7 powers of ten. For the 16 metal-organics, hypothetical packings included, log10 of the calculated pressure over the measured one averaged +1.2, +1.9, +0.1 and +2.4, and 9 M(acac)3's entropies of sublimation were 12 to 20% too high, which r²SCAN+rVV10's high enthalpies offset.", "Hypothetical packings were off by 24% in 25 enthalpies and 15% in 6 temperatures, in rev-vdW-DF2. The worst temperature, ZrBr4's, was off by -44%.", "A second DFT program, our DFT code, repeated 44 early crystals' static energies on the same structures. It differed by a mean 1.5% in r²SCAN+rVV10, but was always lower in rev-vdW-DF2: by 4 to 7% for compounds with carbon, and by up to 18% for halides.", "In small crystals, 680 eV (six tested) or finer grids (five) moved the static energies by 0.6% at most. Another 3 Å on the least vacuum and the mesh's least repeat (eleven) moved them by up to 0.3%, or 2% in SbI3. A larger cell for the vibrations moved six crystals' entropies by up to 1.6%, and their lowest optical modes by up to 7%, but in 39 whose first cell had forces of over 0.04 eV/Å it moved the entropy by up to 6%, and in 17 of those a low mode by 10 to 58%. ", "For a random 30 early molecules of over 35 atoms, a longer search of the gas's shapes, from another seed, gained at most 0.6 kJ/mol (0.3% of the static energy). "], "spin": {"net_unpaired_electrons": "0", "about": "No other spin of the crystal's own molecule was calculated."}, "sublimation": [{"change": "Au(PF3)Cl, crystal → Au(PF3)Cl, gas", "static_energy_kJ_per_mol": {"rev-vdW-DF2": 78.5, "r²SCAN-D4": 89.0, "r²SCAN+rVV10": 98.3, "PBE0-D4": 89.7, "range": "19.8 kJ/mol, 22% of their mean size"}, "enthalpy_at_298_K_kJ_per_mol": {"rev-vdW-DF2": 73.7, "r²SCAN-D4": 84.2, "r²SCAN+rVV10": 93.5, "PBE0-D4": 84.9, "range": "19.8 kJ/mol, 24% of their mean size"}, "entropy_at_298_K_and_1_bar_J_per_mol_K": 177, "zero_point_change_kJ_per_mol": -1.8}], "vapour_pressure_over_the_crystal": {"°C": [0, 25, 50, 100], "log10_Pa": {"rev-vdW-DF2": [0.1, 1.3, 2.3, 3.9], "r²SCAN-D4": [-1.9, -0.5, 0.6, 2.4], "r²SCAN+rVV10": [-3.6, -2.1, -0.9, 1.1], "PBE0-D4": [-2.0, -0.6, 0.5, 2.3], "range": [3.7, 3.4, 3.2, 2.8]}, "K_at_which_it_is_133_Pa_(1_Torr)": {"rev-vdW-DF2": 318, "r²SCAN-D4": 363, "r²SCAN+rVV10": 404, "PBE0-D4": 366, "range": "86 K, 24% of their mean size"}}, "parts_of_the_first_static_energy_kJ_per_mol": {"parting_the_rigid_molecules_in_rev-vdW-DF2": 85.2, "their_relaxing_in_the_gas_in_rev-vdW-DF2": -6.8, "the_D4_term_of_r²SCAN-D4": 32.5, "the_D4_term_of_PBE0-D4": 71.4}, "in_rev-vdW-DF2": {"mean_bonds_Å": {"measured": {"Au–Cl": 2.284, "Au–P": 2.173}, "relaxed_crystal": {"Au–Cl": 2.298, "Au–P": 2.204}, "gas": {"Au–Cl": 2.238, "Au–P": 2.172}}, "crystal": {"density_g_per_cm3": 4.664, "short_contacts_between_molecules_Å": {"Cl···P": 3.42, "P···F": 3.18, "Cl···F": 3.15, "Au···Au": 3.22}, "lowest_optical_modes_at_Γ_cm-1": "15 16 25 29 30 32 33 45 45 46 47 55", "space_group": "Pnma", "hall_symbol": "-P 2ac 2n", "cell_Å_and_degrees": [18.364, 5.35, 4.644, 90.0, 90.0, 90.0], "fractional_sites": "Au 0.0314 0.2500 0.3521; Cl 0.9194 0.2500 0.1314; P 0.1461 0.2500 0.4915; F 0.1935 0.0270 0.3793; F 0.1702 0.2500 0.8143"}, "gas": {"Au(PF3)Cl": {"search": "The learned potential OrbMol-v2 relaxed 16 shaken starts, with any groups turned, and no other isomer tried. DFT relaxed the shape that it has in the crystal's start, and the potential's lowest. They ended within 0.3 kJ/mol.", "ligand_atoms_at_bonding_distance": "Au has 1 Cl and 1 P", "dipole_D": 3.54, "symmetry_within_0.3_Å": {"symmetry_number": 3}, "lowest_modes_cm-1": "68 68 203 203 237 352 352 371 504 861 867 867", "structure_Å": "Au -0.313 -0.302 0.204; Cl -1.771 -1.709 1.154; P 1.102 1.064 -0.718; F 0.552 2.122 -1.734; F 1.935 2.006 0.216; F 2.262 0.456 -1.577"}}}, "run_times": ["r²SCAN single point on a molecule, to choose its spin, in VASP (6 atoms): 75 s on 16 vCPUs (AMD EPYC).", "rev-vdW-DF2 relaxation of a crystal and its cell in VASP (24 atoms): 266 s on 16 vCPUs (AMD EPYC).", "rev-vdW-DF2 force constants of a crystal by finite differences in VASP (96 atoms): 1,904 s on 16 vCPUs (AMD EPYC).", "phonons and free energies from the force constants, in Phonopy (24 atoms): 3 s on 4 vCPUs (AMD EPYC).", "single points on a crystal, up to r²SCAN+rVV10, in VASP (24 atoms): 141 s on 16 vCPUs (AMD EPYC).", "single points on a crystal, up to PBE0, in VASP (24 atoms): 1,314 s on 16 vCPUs (AMD EPYC).", "rev-vdW-DF2 single point on a molecule in its crystal's shape, in VASP (6 atoms): 74 s on 16 vCPUs (AMD EPYC).", "a search of a molecule's shapes, with the learned potential OrbMol-v2 (6 atoms): 14 s on 8 vCPUs (AMD EPYC).", "rev-vdW-DF2 relaxation of a molecule in VASP, 2 runs (6 atoms): 227 to 480 s each on 16 vCPUs (AMD EPYC, Intel Xeon).", "rev-vdW-DF2 force constants of a molecule by finite differences in VASP (6 atoms): 558 s on 16 vCPUs (AMD EPYC).", "single points on a molecule, up to r²SCAN+rVV10, in VASP (6 atoms): 158 s on 16 vCPUs (Intel Xeon).", "single points on a molecule, up to PBE0, in VASP (6 atoms): 115 s on 16 vCPUs (AMD EPYC)."]}